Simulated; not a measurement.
{"formula": "RaPuF6", "space_group": "R-3m", "property": "magnetic ground state among collinear orders", "method": {"name": "r²SCAN+U (U = 1 eV on Pu)", "program": "dft", "known_error": "Our tests don't give its error for the magnetic order of a compound of Np or Pu, and it can choose the wrong order, or give one to a crystal that really has none."}, "notes": ["The moments are spins alone, and a site's is that within a sphere whose radius is about 0.4 of its atom's shortest bond.", "The values with spin–orbit coupling rest on a further run, with no atom moved and the spins started along c. All the others leave it out. A small change in an actinide's spin doesn't show that the coupling matters little.", "Nearly all the compounds of Ra from which the hull is built are copies of like elements' compounds, so a missing competing phase is likelier than usual.", "The moments on plutonium are the spins alone, without the orbital moment, which opposes the spin and is usually as large or larger. The real moments on plutonium, and their order, may be quite different, or they may vanish."], "caution": "Some of these results are doubtful; see the notes after them.", "structure": {"cell": {"a": 6.722, "c": 17.395}, "sites": [["Ra", "3a", 0, 0, 0], ["Pu", "3b", 0, 0, 0.5], ["F", "18h", 0.1481, 0.8519, 0.5753]], "relaxed_in": "r²SCAN+U (U = 1 eV on Pu)", "starting_structure": "a guess, made by putting other elements into another crystal's structure, with its cell estimated from like compounds, by learned potentials and a fit to DFT's volumes"}, "values": {"magnetic_order": "ferromagnetic", "kind_of_order_is_decided_in_this_method": false, "net_moment_μB_per_formula_unit": 4.0, "magnetisation_T": 0.21, "site_moments_μB": {"Pu": 3.51}, "with_spin_orbit": {"sizes_of_spin_moments_μB": {"Pu": 3.35}, "net_spin_moment_μB_per_formula_unit": 3.84}, "without_it_on_the_same_k_points": {"sizes_of_spin_moments_μB": {"Pu": 3.51}, "net_spin_moment_μB_per_formula_unit": 4.0}, "list_of_orders": [{"order": "parallel spins", "energy_meV_per_magnetic_atom": 0}, {"order": "spins opposed in 2/3 of the Pu–Pu pairs at 6.72 Å and 2/3 at 6.98 Å", "energy_meV_per_magnetic_atom": 0.0}, {"order": "spins opposed in 2/3 of the Pu–Pu pairs at 6.72 Å and 1/3 at 6.98 Å", "energy_meV_per_magnetic_atom": 0.1}, {"order": "spins opposed in none of the Pu–Pu pairs at 6.72 Å and all at 6.98 Å", "energy_meV_per_magnetic_atom": 0.1}]}, "ground_state": {"method": "r²SCAN+U", "program": "dft", "energy_above_hull_meV_per_atom": 59}, "notes_on_the_results": {"notes": ["By their coarse meshes of k-points, the list's energies can be several meV off.", "The lowest orders that were compared lie within 1 meV per magnetic atom of each other, so in this method the crystal would order only below about 10 K, if at all, unless other pairs of spins couple more strongly.", "The magnetic order is undecided, since the lowest states are too close to rank with confidence. One of them has opposed spins and no net moment, and the values are for another.", "This is the lowest state found from four collinear starts. The list's distances and energies, per Pu, are from rougher runs with fewer k-points, on the structure relaxed from parallel spins. With the full k-points, and relaxed only where that promised a gain, the best other state lies within 0.1 meV per Pu of it. In the rougher runs, an opposed order at +0.1 meV per Pu has a gap in r²SCAN+U that is 0.06 eV wider than parallel spins'.", "The electrons with a U may settle in several states, and this is the lowest that a search found in this cell."]}}